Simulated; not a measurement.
{"formula": "K2BaRhO4", "space_group": "I-4m2", "property": "refractive index and optical absorption", "method": {"name": "r²SCAN by independent particles, moved to HSE06's gap, without excitons, local fields, phonons or spin–orbit coupling", "program": "dft", "known_error": "We have no test on magnets, and in our tests on 54 other crystals with direct gaps over 1.2 eV, it missed the refractive index measured below the gap by 3% on average."}, "notes": ["The onsets share the error of HSE06's gap. In our one test on a magnet of a 4d or 5d metal HSE06's gap was about 2 eV wider than the measured one, and in 44 magnetic insulators of 3d metals it missed by 0.7 eV on average.", "The remaining notes are on the crystal's structure and ground state.", "r²SCAN can choose the wrong magnetic order, or give one to a crystal that really has none."], "caution": "Some of these results are doubtful; see the notes after them.", "values": {"refractive_index_at_long_wavelengths": 2.08, "electronic_permittivity": 4.31, "refractive_index_at_589_nm": 2.24, "refractive_index_at_589_nm_by_polarisation": {"across c": 2.41, "along c": 1.86}, "birefringence_at_long_wavelengths": 0.416, "birefringence_at_589_nm": 0.553, "abbe_number": null, "onset_of_direct_absorption_at_1_per_μm_eV": 2.59, "onset_above_band_gap_eV": 0.14, "onset_of_direct_absorption_at_10_per_μm_eV": 2.94, "direct_absorption_at_589_nm_per_μm": 0, "efficiency_of_an_ideal_solar_cell_0.5_μm_thick_by_direct_absorption_percent": 9.3}, "structure": {"cell": {"a": 6.308, "c": 6.986}, "sites": [["K", "2a", 0, 0, 0], ["K", "2c", 0, 0.5, 0.25], ["Ba", "2b", 0, 0, 0.5], ["Rh", "2d", 0, 0.5, 0.75], ["O", "8h", 0.2871, 0.7871, 0.25]], "relaxed_in": "r²SCAN", "starting_structure": "a calculated one from the Alexandria database"}, "ground_state": {"method": "r²SCAN", "program": "dft", "energy_above_hull_meV_per_atom": 7, "magnetic_order": "antiferromagnetic"}, "notes_on_the_results": {"notes": ["Every transition is moved up by 1.33 eV, which makes the least direct gap 2.59 eV, as in HSE06. The band gap in HSE06 is 2.46 eV, and without phonons nothing is absorbed between the two.", "The transition across r²SCAN's least direct gap is weak: its Kane energy 2|p|²/m is 0.02 eV, as a mean over polarisations (0.03 across c and 0.00 along c). That is summed over the 2 transitions within about 0.03 eV of the lowest. No transition at that point up to 3.0 eV higher has a mean Kane energy of 1 eV.", "The polarisations' onsets lie close together: their spread, from where one reaches 1 per μm to where all do, is 0.05 eV.", "Up to 10 eV, the mean ε₂, smoothed by 0.1 eV, has 5 peaks, of which the lowest in energy and the most prominent are 2.8 at 3.0 eV, 9.3 at 3.8 eV, 3.7 at 4.5 eV and 4.8 at 8.5 eV.", "The mean index rises by 0.2316 from 656 to 486 nm, for an Abbe number of 5.4, which doesn't count, since the crystal absorbs at or near those wavelengths.", "Sunlight (AM1.5G) offers 6.8 mA/cm² above the band gap of 2.46 eV, of which a film 500 nm thick on a mirror, with no reflection at its front, absorbs 4.7 by direct transitions. With only the radiative loss of a perfect absorber with that gap, a film's efficiency would be 9.3%. That is as uncertain as the absorption near the edge.", "The shift exceeds the gap that it corrects, so the strength of the absorption near the edge is uncertain. Where that absorption is strong, the index is uncertain too, even at long wavelengths. In a magnet one shift for all transitions is crude, and those within an ion's own shell, which colour many such crystals, are missing.", "The remaining notes are on the crystal's structure and ground state.", "Without a U, the gap in r²SCAN of a compound with moments on an open d shell can be several times too narrow.", "The ground state leaves out spin–orbit coupling, which is strong on Rh, and can change or remove the moments, and with them the order and any gap."]}, "run_times": {"this_property": ["HSE06 single point with band energies (16 atoms, 32 k-points, bands at 1 k-point, spin-polarised): 47 s on 16 vCPUs (Intel Xeon).", "r²SCAN single point with independent-particle optics (16 atoms, 144 k-points, 36-point k-mesh for the optics, 145 bands, k·p interpolation between the k-points, spin-polarised): 2.7 min on 4 vCPUs (Intel Xeon).", "r²SCAN single point with independent-particle optics (16 atoms, 144 k-points, 1 k-point for the optics, 42 empty bands, spin-polarised): 81 s on 4 vCPUs (Intel Xeon).", "Together these used 29 vCPU-minutes."]}}